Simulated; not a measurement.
{"formula": "Mn2B", "space_group": "I4/mcm", "property": "vacancy", "of": {"defect": "Mn vacancy", "charge": 0}, "method": {"name": "r²SCAN supercell, relaxed in a fixed cell", "program": "dft", "known_error": "In 25 pure metals the vacancy's energy was 0.3 eV from the measured one on average and up to 1.1 eV off; no alloy or metallic compound was checked, and of magnetic compounds only two oxides, whose O vacancies were 0.3 and 0.9 eV too high."}, "notes": ["The remaining notes are on the crystal's structure and ground state.", "r²SCAN can give a metal moments that are too large, or that the real one lacks, and can choose the wrong order."], "caution": "The crystal's structure or ground state is in some doubt; see the notes after the results.", "structure": {"cell": {"a": 5.097, "c": 4.229}, "sites": [["Mn", "8h", 0.1625, 0.6625, 0], ["B", "4a", 0, 0, 0.25]], "relaxed_in": "r²SCAN", "starting_structure": "a measured one from the Crystallography Open Database"}, "values": {"formation_energy_with_its_atom_put_in_its_element_eV": null, "element_as": null, "change_of_net_moment_muB": null}, "ground_state": {"method": "r²SCAN", "program": "dft", "energy_above_hull_meV_per_atom": 40, "magnetic_order": "ferrimagnetic"}, "notes_on_the_results": {"notes": ["Its energy isn't settled. It changes the moments of atoms over 5.0 Å away by up to 0.6 μB, so the supercell has left the crystal's magnetic state. In a supercell of 96 atoms that repeats every 10.2 Å, the calculation gave 2.29 eV for the vacancy on Mn, against antiferromagnetic δ-Mn (space group Im-3m, lower in r²SCAN than its usual form). The cell's net moment changed by +4.68 μB. A lone vacancy's energy in this crystal may be very different, so nothing here counts as a value. A learned potential (PET-OMat) gave DFT its first guess.", "The remaining notes are on the crystal's structure and ground state.", "In its magnetic order, a distortion strains the crystal by up to 1.0% and shifts atoms by up to 0.01 Å, which is averaged out in the structure that is given."]}, "run_times": {"this_property": ["The learned potential PET-OMat, relaxations of a supercell with a vacancy (95 atoms, 3 defect positions): 42 s on 16 vCPUs (Intel Xeon).", "r²SCAN relaxation in a fixed cell, 4 runs (16 k-points, spin-polarised): from 5.0 min (95 atoms, 7 steps) to 12 min (95 atoms, 8 steps) on 16 vCPUs (AMD EPYC), summing to 30 min.", "r²SCAN single point, 4 runs (spin-polarised): from 42 s (6 atoms, 3,072 k-points) to 2.8 min (95 atoms, 16 k-points) on 16 vCPUs (AMD EPYC), summing to 8.2 min.", "r²SCAN single point (6 atoms, 256 k-points, spin-polarised): 11 s on 4 vCPUs (AMD EPYC).", "r²SCAN single point (95 atoms, 192 k-points, spin-polarised): 11 min on 32 vCPUs (AMD EPYC).", "Together these used 16 vCPU-hours.", "Its runs, timed or not, include those on the perfect crystal, but not any shared ones behind its element's energy."]}}